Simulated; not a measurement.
{"formula": "Na2Co(PO4)F", "space_group": "Pbcn", "property": "electric field gradients and quadrupole couplings", "method": {"name": "r²SCAN+U (U = 2.3 eV on Co)", "program": "dft", "known_error": "In our tests on 74 crystals, none a known magnet or with a U, 83 quadrupole couplings lay typically 10% from the measured ones, but small ones can be far off, and in four salts with nearly degenerate d orbitals Fe's Mössbauer splittings were mostly 1.6 to 3 times too large."}, "notes": ["The gradients are for atoms at rest. Vzz is the tensor's principal value of largest size. A coupling is the size of eQVzz/h, for the isotope's tabulated quadrupole moment Q (Stone, IAEA, INDC(NDS)-0833, 2021). A site's number counts its element's sites in the structure's order.", "The gradients are those of the magnetic state, whose order, uneven filling of the orbitals or slight distortion can give a site a gradient or an asymmetry that the structure's symmetry forbids. Where it makes a site's atoms differ, the largest is given. An NQR line leaves out the hyperfine field of that order, which would split it.", "The remaining notes are on the crystal's structure and ground state.", "In our tests on oxides, the gap in r²SCAN with a U missed measured ones by 0.5 eV on average, and was about as often too wide as too narrow.", "r²SCAN+U can choose the wrong magnetic order, or give one to a crystal that really has none."], "caution": "The crystal's structure or ground state is in some doubt; see the notes after the results.", "values": {"sites": {"Na1": {"Vzz_1e21_V_per_m2": 0.7, "asymmetry": 0.59, "Vzz_axis": "at 78° to its shortest bond (to F)", "isotope": "23Na", "quadrupole_coupling_size_MHz": 1.76, "highest_NQR_line_MHz": 0.927}, "Na2": {"Vzz_1e21_V_per_m2": 1.01, "asymmetry": 0.11, "Vzz_axis": "at 89° to its shortest bond (to O)", "isotope": "23Na", "quadrupole_coupling_size_MHz": 2.53, "highest_NQR_line_MHz": 1.27}, "Co": {"Vzz_1e21_V_per_m2": 9.07, "asymmetry": 0.26, "isotope": "59Co", "quadrupole_coupling_size_MHz": 92.2, "highest_NQR_line_MHz": 19.6}, "P": {"Vzz_1e21_V_per_m2": -1.96, "asymmetry": 0.39}, "O1": {"Vzz_1e21_V_per_m2": 9.0, "asymmetry": 0.35, "isotope": "17O", "quadrupole_coupling_size_MHz": 5.57, "highest_NQR_line_MHz": 1.63}, "O2": {"Vzz_1e21_V_per_m2": 8.83, "asymmetry": 0.44, "isotope": "17O", "quadrupole_coupling_size_MHz": 5.46, "highest_NQR_line_MHz": 1.58}, "O3": {"Vzz_1e21_V_per_m2": 8.04, "asymmetry": 0.06, "isotope": "17O", "quadrupole_coupling_size_MHz": 4.98, "highest_NQR_line_MHz": 1.49}, "O4": {"Vzz_1e21_V_per_m2": 8.98, "asymmetry": 0.11, "isotope": "17O", "quadrupole_coupling_size_MHz": 5.56, "highest_NQR_line_MHz": 1.66}, "F1": {"Vzz_1e21_V_per_m2": -3.95, "asymmetry": 0.44}, "F2": {"Vzz_1e21_V_per_m2": -3.65, "asymmetry": 0.3}}}, "structure": {"cell": {"a": 5.213, "b": 13.775, "c": 11.662}, "sites": [["Na", "8d", 0.2361, 0.2442, 0.1718], ["Na", "8d", 0.244, 0.3762, 0.9156], ["Co", "8d", 0.22, 0.4886, 0.673], ["P", "8d", 0.2052, 0.1187, 0.9118], ["O", "8d", 0.0891, 0.1052, 0.6055], ["O", "8d", 0.1572, 0.4649, 0.3468], ["O", "8d", 0.2089, 0.2829, 0.3667], ["O", "8d", 0.232, 0.3891, 0.5409], ["F", "4c", 0, 0.0965, 0.25], ["F", "4c", 0, 0.6265, 0.25]], "relaxed_in": "r²SCAN+U (U = 2.3 eV on Co)", "starting_structure": "a measured one from the Crystallography Open Database"}, "ground_state": {"method": "r²SCAN+U", "program": "dft", "energy_above_hull_meV_per_atom": 0, "magnetic_order": "antiferromagnetic", "kind_of_order_is_decided_in_this_method": false}, "notes_on_the_results": {"notes": ["The remaining notes are on the crystal's structure and ground state.", "The magnetic order is undecided, since the lowest states are too close to rank with confidence.", "The gap depends on the order: in r²SCAN+U and on the same k-points, another state, with a net moment of 1.5 μB per formula unit, has a gap that is 0.07 eV narrower.", "The electrons with a U may settle in several states, and this is the lowest that a search found in this cell."]}, "run_times": {"this_property": ["r²SCAN+U single point with electric field gradients (72 atoms, 60 k-points, spin-polarised): 7.2 min on 16 vCPUs (AMD EPYC)."]}}